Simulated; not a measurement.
{"formula": "RbGe3P3", "space_group": "Pmc2_1", "property": "Bader charges", "method": {"name": "r²SCAN+rVV10, with Bader's analysis of the density", "program": "our DFT code", "known_error": "In our tests on over 100 crystals, our DFT code's and VASP's mean charges of an element differed by 0.01 e in the median, and by about 0.3 e at most, in perchlorates, where our DFT code's match a calculation with all the electrons."}, "notes": ["Sites are numbered by element in the order of the structure's list, and are given only where an element's atoms differ by 0.05 e or more.", "A Bader charge is not an oxidation state: in a salt it's usually smaller, and in an alloy it also counts how the atoms share the space.", "Our own script averages the atoms' charges, and gives any maximum of the density on a bond between two like atoms of a non-metal or metalloid to those atoms.", "The remaining notes are on the crystal's structure and ground state.", "The gap in r²SCAN+rVV10 is typically 20 to 30% too narrow, by our tests."], "caution": "The crystal's structure or ground state is in some doubt; see the notes after the results.", "values": {"mean_charges_e": {"Rb": 0.79, "Ge": 0.47, "P": -0.73}, "charges_of_unlike_sites_e": {"Ge1": 0.22, "Ge2": 0.47, "Ge3": 0.72, "P1": -0.7, "P2": -0.81, "P3": -0.7}, "mean_basin_volumes_Å3": {"Rb": 29.5, "Ge": 21.2, "P": 29.4}}, "structure": {"cell": {"a": 3.645, "b": 9.448, "c": 10.703}, "sites": [["Rb", "2a", 0, 0.112, 0], ["Ge", "2a", 0, 0.2477, 0.3007], ["Ge", "2a", 0, 0.5061, 0.3624], ["Ge", "2b", 0.5, 0.3474, 0.5911], ["P", "2a", 0, 0.3017, 0.7217], ["P", "2b", 0.5, 0.1804, 0.4331], ["P", "2b", 0.5, 0.4311, 0.9942]], "relaxed_in": "r²SCAN+rVV10", "starting_structure": "a calculated one, made by putting other elements into a structure from the Materials Project or the Crystallography Open Database and relaxing it with the learned potential PET-OMat"}, "ground_state": {"method": "r²SCAN+rVV10", "program": "our DFT code", "energy_above_hull_meV_per_atom": 16, "magnetic_order": "none"}, "notes_on_the_results": {"notes": ["The remaining notes are on the crystal's structure and ground state.", "The crystal lies 16 meV per atom above another structure of this formula, one built by analogy with a form of RbGe₃As₃, in space group Pnma."]}, "run_times": {"this_property": ["Our DFT code, r²SCAN+rVV10 single point with Bader charges (14 atoms, 108 k-points): 26 s on 4 vCPUs (AMD EPYC)."]}}